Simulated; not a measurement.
{"formula": "PtF4", "space_group": "Fdd2", "property": "point defect", "of": {"defect": "interstitial F"}, "method": {"name": "HSE06 supercell at one k-point, with the atoms held where r²SCAN left them after a search in PBEsol, and corrected for its size", "program": "VASP 6.6.1, with our DFT code for the band gap and the permittivities, and pydefect 0.10.1 for the correction", "known_error": "This sort of defect wasn't checked systematically, but donors' levels deeper than 0.1 eV were 0.3 eV from measured ones on average, and anion vacancies' 0.5 eV."}, "notes": ["Charges from +1 to −1 were calculated, in a supercell of 60 atoms whose images lie 9.6 Å apart. There, at one mean-value k-point, away from Γ, VASP relaxed eleven defect structures with PBEsol, and then, with r²SCAN, the best at each charge that the defect held. A relaxation stops, often at its first step in the second functional, once it is predicted to gain under 4 meV more in the first or 8 meV in the second, and that gain is counted. One that runs out of steps may have up to 50 meV left. The size correction (after Kumagai and Oba) uses a static permittivity of 3.4 to 5.0 by axis.", "Each charge's spin was chosen at a k-point that splits degenerate levels, and in PBEsol unless another came close there, so a higher one may be the true one. Only its likeliest places were calculated, so a lower one may have been missed. Only the nearest neighbours are listed, so longer bonds may be left out.", "In such a compound of Pt, HSE06's gap may be too wide as well as too narrow, and the levels' depths err with it.", "The remaining notes are on the crystal's structure and ground state.", "In our tests on compounds of Rh, Ir, Pd, Pt or Au with oxygen or a halogen, the gap in r²SCAN was typically 30 to 50% narrower than HSE06's, which may itself be too wide.", "With spin–orbit coupling a gap in r²SCAN is usually too narrow, so it needn't be nearer the real one than the gap without."], "caution": "Some of these results are doubtful; see the notes after them.", "values": {"host_band_gap_eV": 3.43, "stable_charges": [0, -1], "transition_levels": [{"charges": "0/-1", "above_valence_band_eV": 1.64, "below_conduction_band_eV": 1.79}]}, "structure": {"cell": {"a": 9.289, "b": 9.564, "c": 5.739}, "sites": [["Pt", "8a", 0, 0, 0], ["F", "16b", 0.1181, 0.0858, 0.7768], ["F", "16b", 0.1199, 0.0878, 0.2601]], "relaxed_in": "r²SCAN", "starting_structure": "a measured one from the Crystallography Open Database"}, "ground_state": {"method": "r²SCAN", "program": "our DFT code", "energy_above_hull_meV_per_atom": 0, "magnetic_order": "none"}, "notes_on_the_results": {"notes": ["VASP then ran HSE06 on four of the defect's structures and on the perfect cell, with the atoms held. Those are the states that were stable in r²SCAN or might become so, and the hybrid hasn't tested any other charge. The valence-band top is the perfect cell's highest level, moved by r²SCAN's step from its k-point to the true top, and the gap of 3.4 eV is HSE06's by our DFT code. These values leave out spin–orbit coupling, which narrows the ground state's gap by 0.13 eV.", "As the Fermi level rises through the gap, the defect's charge goes from 0 to −1. (0/−1) lies 1.64 eV above the valence-band top and 1.79 eV below the conduction-band bottom. No positive state was found to be stable in the gap.", "Counting from the valence-band top, the study from r²SCAN's energies, in the same gap, has (+1/0) at 0.65 eV; (0/−1) at 2.02 eV.", "At a charge of −1, it has 1 Pt at 1.92 Å and 1 F at 2.27 Å, and 2 F atoms have moved 0.8 to 1.0 Å off their sites. At a charge of 0, with one unpaired electron and 70% of the atoms' spin on two F, it has 1 Pt at 1.89 Å and 1 F at 2.03 Å, and 2 F atoms have moved 0.8 to 0.9 Å off their sites.", "At a charge of −1 at least one starting structure didn't settle, or rearranged the whole cell, and is left out."]}, "run_times": {"this_property": ["Our DFT code, r²SCAN single point (10 atoms, 72 k-points): 7 s on 4 vCPUs (AMD EPYC).", "Our DFT code, HSE06 single point with band energies (10 atoms, 105 k-points, bands at 3 k-points): 53 s on 16 vCPUs (AMD EPYC).", "Our DFT code, r²SCAN single point with band energies (10 atoms, 189 k-points, bands at 4 k-points): 26 s on 4 vCPUs (Intel Xeon).", "Our DFT code, r²SCAN DFPT Γ-point phonons, permittivity and Born charges with their ground state (10 atoms, 5×5×5 k-mesh, further k-points of its own for the field's response): 24 s on 16 vCPUs (AMD EPYC).", "pydefect, finite-size charge corrections, 20 runs: 2 to 6 s each on 4 vCPUs (AMD EPYC), summing to 63 s.", "Its runs, timed or not, include those on the perfect crystal, and the semilocal search for the defect's structures."]}}